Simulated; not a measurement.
{"formula": "CsYP4O12", "space_group": "P2_1/c", "property": "spin–orbit splittings at the band edges", "method": {"name": "r²SCAN with spin–orbit coupling", "program": "dft", "known_error": "In our tests on 11 semiconductors with no atom heavier than tellurium, r²SCAN's split-off energies were typically 5% under the measured ones (in Carrier and Wei, arXiv:cond-mat/0403409), while its gaps are usually too narrow, and its spin splittings have had only one test against measurement (Sakano et al., arXiv:1205.3005)."}, "notes": ["The bands, and so the gap, were made self-consistent with spin–orbit coupling, with no atom moved.", "The crystal has an inversion, which with time reversal keeps every level twofold, so no band's spins are split.", "Coordinates of k are in the reciprocal axes of the conventional cell.", "The remaining notes are on the crystal's structure and ground state.", "The gap in r²SCAN is typically 20 to 30% too narrow, by our tests."], "values": {"r²SCAN_gap_without_the_coupling_eV": 6.5, "r²SCAN_gap_with_the_coupling_eV": 6.51, "valence_top_at": "near k = (0.17, 0, 0.25)", "conduction_bottom_at": "Γ", "valence_spin_splitting_meV": 0, "valence_spin_splitting_coefficient_α_eV_Å": 0, "conduction_spin_splitting_meV": 0, "conduction_spin_splitting_coefficient_α_eV_Å": 0}, "structure": {"cell": {"a": 10.281, "b": 8.885, "c": 12.868, "beta": 123.54}, "sites": [["Cs", "4e", 0.2196, 0.064, 0.0407], ["Y", "4e", 0.3163, 0.7267, 0.819], ["P", "4e", 0.0307, 0.0271, 0.2869], ["P", "4e", 0.1995, 0.6096, 0.0271], ["P", "4e", 0.329, 0.1732, 0.3697], ["P", "4e", 0.3895, 0.0913, 0.743], ["O", "4e", 0.0414, 0.5455, 0.9063], ["O", "4e", 0.0788, 0.5841, 0.7273], ["O", "4e", 0.1263, 0.5959, 0.2935], ["O", "4e", 0.1601, 0.1583, 0.3494], ["O", "4e", 0.1627, 0.7118, 0.0993], ["O", "4e", 0.2696, 0.0473, 0.6], ["O", "4e", 0.2818, 0.2073, 0.7597], ["O", "4e", 0.2974, 0.6693, 0.9843], ["O", "4e", 0.3735, 0.0299, 0.3377], ["O", "4e", 0.4235, 0.5424, 0.3237], ["O", "4e", 0.4326, 0.2449, 0.4934], ["O", "4e", 0.4782, 0.6765, 0.7444]], "relaxed_in": "r²SCAN", "starting_structure": "a calculated one from the Materials Project"}, "ground_state": {"method": "r²SCAN", "program": "dft", "energy_above_hull_meV_per_atom": 0, "magnetic_order": "none"}, "notes_on_the_results": {"notes": ["Without the coupling, neither edge is a threefold level that lies clear of the other bands, so no split-off energy is given."]}, "run_times": {"this_property": ["r²SCAN+SOC single point with band energies (72 atoms, 18 k-points, with a search for the band edges over many further k-points): 93 s on 16 vCPUs (AMD EPYC)."]}}